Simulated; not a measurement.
{"formula": "Li2Ca2Si5O13", "space_group": "P-1", "property": "refractive index and optical absorption", "method": {"name": "r²SCAN by independent particles, moved to HSE06's gap, without excitons, local fields, phonons or spin–orbit coupling", "program": "dft", "known_error": "In our tests on 54 crystals with direct gaps over 1.2 eV, it missed the refractive index measured below the gap by 3% on average, while Abbe numbers were about a quarter too high, and absorption near the edge was often only half the measured."}, "notes": ["The onsets share the error of HSE06's gap. In our tests on 19 crystals other than halides to which it gave over 6 eV, HSE06 missed the measured gap, mostly an edge of absorption, by 0.65 eV on average, and was usually too narrow.", "The remaining notes are on the crystal's structure and ground state.", "The gap in r²SCAN is typically 20 to 30% too narrow, by our tests."], "values": {"refractive_index_at_long_wavelengths": 1.58, "electronic_permittivity": 2.5, "refractive_index_at_589_nm": 1.59, "birefringence_at_long_wavelengths": 0.005, "birefringence_at_589_nm": 0.005, "abbe_number": 76, "onset_of_direct_absorption_at_1_per_μm_eV": 7.4, "onset_above_band_gap_eV": 0.69, "onset_of_direct_absorption_at_10_per_μm_eV": 8.48, "direct_absorption_at_589_nm_per_μm": 0, "efficiency_of_an_ideal_solar_cell_0.5_μm_thick_by_direct_absorption_percent": 0.0}, "structure": {"cell": {"a": 7.506, "b": 7.746, "c": 10.197, "alpha": 83.34, "beta": 68.76, "gamma": 75.87}, "sites": [["Li", "2i", 0.1641, 0.406, 0.248], ["Li", "2i", 0.1808, 0.0759, 0.3646], ["Ca", "2i", 0.0237, 0.1678, 0.105], ["Ca", "2i", 0.4504, 0.8558, 0.8925], ["Si", "2i", 0.1481, 0.2289, 0.7631], ["Si", "2i", 0.2167, 0.6909, 0.5392], ["Si", "2i", 0.2636, 0.7665, 0.2353], ["Si", "2i", 0.3162, 0.4504, 0.9087], ["Si", "2i", 0.3661, 0.2997, 0.4601], ["O", "2i", 0.0267, 0.7629, 0.6691], ["O", "2i", 0.0737, 0.6917, 0.2434], ["O", "2i", 0.1588, 0.059, 0.8682], ["O", "2i", 0.1975, 0.3958, 0.8161], ["O", "2i", 0.2194, 0.8229, 0.3979], ["O", "2i", 0.2198, 0.4961, 0.4935], ["O", "2i", 0.2534, 0.661, 0.9262], ["O", "2i", 0.2786, 0.3283, 0.0515], ["O", "2i", 0.2941, 0.1768, 0.6034], ["O", "2i", 0.2968, 0.9427, 0.1386], ["O", "2i", 0.3497, 0.2232, 0.3282], ["O", "2i", 0.413, 0.6847, 0.5698], ["O", "2i", 0.4478, 0.6, 0.1885]], "relaxed_in": "r²SCAN", "starting_structure": "a calculated one from the Materials Project"}, "ground_state": {"method": "r²SCAN", "program": "dft", "energy_above_hull_meV_per_atom": 5, "magnetic_order": "none"}, "notes_on_the_results": {"notes": ["Every transition is moved up by 1.13 eV, which makes the least direct gap 6.72 eV, as in HSE06. That is also its band gap, to within 0.02 eV.", "The transition across r²SCAN's least direct gap, at Γ, is forbidden or nearly so: its Kane energy 2|p|²/m is under 0.01 eV. The first transition at that point whose mean Kane energy is 1 eV or more lies 0.69 eV higher.", "Direct absorption that is under 1 per μm, but can still matter in a thick piece, begins at the least direct gap of 6.72 eV.", "Some polarisation reaches 1 per μm at 7.34 eV, and at 7.53 eV all of them do, a spread of 0.20 eV. The first polarisation lies at 9° from a and the last at 28° from b, 72° apart.", "Up to 14 eV, the mean ε₂, smoothed, has a peak of 3.2 at 12.0 eV."]}, "run_times": {"this_property": ["HSE06 single point with band energies (44 atoms, 12 k-points, bands at 6 k-points): 44 s on 16 vCPUs (AMD EPYC).", "r²SCAN single point with independent-particle optics, 2 runs (44 atoms, 40 k-points): 25 s (1 k-point for the optics, 104 empty bands) and 15 min (148 empty bands) on 16 vCPUs (AMD EPYC).", "Together these used 4.4 vCPU-hours."]}}